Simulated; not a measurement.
{"formula": "Zr4Zn3Al", "space_group": "P4/mmm", "property": "optical response and colour of a metal", "method": {"name": "r²SCAN", "program": "dft", "known_error": "In our tests on 21 metals, its reflectance near 633 nm missed the measured one by 4 percentage points in the median, but by 19 to 28 in copper, TiN and AuAl₂, and in an earlier test by 38 in VN."}, "notes": ["The spectrum is that of independent particles, without local fields or spin–orbit coupling. The free electrons' damping isn't calculated, but taken as 0.1 eV. The transitions between bands are smeared by 0.1 eV, and their lifetimes, which would smooth peaks and dips, are left out.", "A reflectance is a flat surface's at normal incidence, and the colour is that of its mirror reflection in daylight. They and ε are means over polarisations. The film is free-standing and has that mean ε, and the sunlight is AM1.5G. The sphere is far smaller than the wavelength, and a value for a range is a mean over photon energy.", "The lowest plasmon is taken as the first energy at which ε₁ rises through zero with an ε₂ under 2, or under 5 if that zero is sharp. The strongest peak of energy loss can lie far higher. Over 8 eV ε₁ often grazes zero, so the plasmon can be many eV wide, and another zero could have counted. Its energy hasn't been tested against measurement."], "values": {"unscreened_plasma_energy_of_free_electrons_eV": 3.57, "least_unscreened_plasma_energy_over_polarisations_eV": 3.41, "polarisation_of_plasmon_and_onset": "none, as they are those of the mean ε", "lowest_plasmon_eV": 15.34, "interband_onset_eV": null, "reflectance_percent": {"450 nm": 54, "550 nm": 50, "633 nm": 53, "650 nm": 54}, "permittivity_at_633_nm": {"ε1": -1.1, "ε2": 19}, "interband_ε2": {"0.5 eV": 60, "0.75 eV": 43, "1 eV": 31, "1.25 eV": 25, "1.5 eV": 26, "2 eV": 18, "3 eV": 15, "5 eV": 8.2}, "plasmonic_quality_−ε1/ε2_at_633_nm": 0.06, "colour_CIELAB": {"L*": 77, "a*": 3, "b*": -2, "C*": 3}, "sunlight_absorbed_by_an_opaque_piece_percent": 43, "daylight_through_a_10_nm_film_percent": 26, "width_of_hyperbolic_range_eV": 0.0, "absorption_of_a_small_sphere_in_water_um2_per_um3": {"400 to 700 nm": 15, "700 to 1350 nm": 5.4}, "mean_interband_ε2_from_800_to_2500_nm": 35}, "structure": {"cell": {"a": 3.116, "c": 15.274}, "sites": [["Zr", "2g", 0, 0, 0.1232], ["Zr", "2g", 0, 0, 0.3701], ["Zn", "1c", 0.5, 0.5, 0], ["Zn", "2h", 0.5, 0.5, 0.2452], ["Al", "1d", 0.5, 0.5, 0.5]], "relaxed_in": "r²SCAN", "starting_structure": "a calculated one from the Alexandria database"}, "ground_state": {"method": "r²SCAN", "program": "dft", "energy_above_hull_meV_per_atom": 46, "magnetic_order": "none"}, "notes_on_the_results": {"notes": ["The free electrons' plasma energy is 3.57 eV (3.7 across c and 3.4 along c). The mean ε₁ first rises through zero at 1.28 eV, but with an ε₂ of 25 that is too damped to count as a plasmon. The lowest zero that is sharp, or has little loss, is the plasmon at 15.34 eV.", "Up to 8 eV, the mean ε₂ of the transitions between bands has a local peak of 8.0 at 7.4 eV. It is already over 1 at 0.3 eV, the lowest energy that is looked at, so no onset is given. A clear window, in which it stays under 1 just above the plasmon, is looked for only where the plasmon lies under 5 eV.", "At 633 nm, by axis, ε is 0.54 + 17i across c and −4.4 + 22i along c. Depending on the polarisation, it reflects 51% across c and 59% along c, a contrast of 9 points by the unrounded values.", "The absorption of a small sphere of it in water has no strong, clear peak between 0.5 and 5 eV, but rises to 60 μm² per μm³ by 5 eV. The sphere's plasmon needs ε₁ near −3.5 and a small ε₂.", "From 5.88 eV to 7.35 eV, ε₁ is negative for one polarisation and positive for another, and that is the widest of several such stretches. But to count as hyperbolic it has to be larger in size than ε₂ in both, and no such range is 0.05 eV wide. Within that stretch it comes nearest at 6.80 eV, where ε is −1.7 + 6.9i across c and 1.6 + 6.4i along c."]}, "run_times": {"this_property": ["r²SCAN single point with independent-particle optics (8 atoms, 392 k-points, 111 bands, k·p interpolation between the k-points): 83 s on 4 vCPUs (AMD EPYC)."]}}